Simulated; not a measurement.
{"formula": "C2H8I3N", "space_group": "Pccn", "property": "Bader charges", "method": {"name": "r²SCAN+rVV10, with Bader's analysis of the density", "program": "our DFT code", "known_error": "In our tests on over 100 crystals, our DFT code's and VASP's mean charges of an element differed by 0.01 e in the median, and by about 0.3 e at most, in perchlorates, where our DFT code's match a calculation with all the electrons."}, "notes": ["Sites are numbered by element in the order of the structure's list, and are given only where an element's atoms differ by 0.05 e or more.", "A Bader charge is not an oxidation state: in a salt it's usually smaller, and in an alloy it also counts how the atoms share the space.", "Our own script averages the atoms' charges, and gives any maximum of the density on a bond between two like atoms of a non-metal or metalloid to those atoms.", "The values leave out spin–orbit coupling.", "The remaining notes are on the crystal's structure and ground state.", "In a crystal of molecules, the gap in r²SCAN+rVV10 was typically 35 to 45% narrower than by G₀W₀ in our tests.", "With spin–orbit coupling a gap in r²SCAN+rVV10 is usually too narrow, so it needn't be nearer the real one than the gap without."], "caution": "The crystal's structure or ground state is in some doubt; see the notes after the results.", "structure": {"cell": {"a": 6.376, "b": 9.745, "c": 14.198}, "sites": [["C", "8e", 0.0871, 0.1806, 0.0922], ["H", "8e", 0.0136, 0.243, 0.5471], ["H", "8e", 0.0271, 0.6345, 0.3605], ["H", "8e", 0.1634, 0.1022, 0.0497], ["H", "8e", 0.1806, 0.1785, 0.6931], ["N", "4c", 0.25, 0.25, 0.1498], ["I", "4d", 0.25, 0.75, 0.1444], ["I", "8e", 0.0925, 0.0497, 0.3533]], "relaxed_in": "r²SCAN+rVV10", "starting_structure": "a calculated one from the Materials Project"}, "values": {"mean_charges_e": {"C": 0.24, "H": 0.17, "N": -1.1, "I": -0.25}, "charges_of_unlike_sites_e": {"H1": 0.08, "H2": 0.07, "H3": 0.08, "H4": 0.45, "I1": -0.01, "I2": -0.37}, "mean_basin_volumes_Å3": {"C": 10.4, "H": 5.8, "N": 10.2, "I": 47.7}}, "ground_state": {"method": "r²SCAN+rVV10", "program": "our DFT code", "energy_above_hull_meV_per_atom": 56, "magnetic_order": "none"}, "notes_on_the_results": {"notes": ["The remaining notes are on the crystal's structure and ground state.", "The ground state's band edges weren't searched for again with spin–orbit coupling, so its gap with that may be too wide."]}, "run_times": {"this_property": ["Our DFT code, r²SCAN+rVV10 single point with Bader charges (56 atoms, 48 k-points): 50 s on 16 vCPUs (Intel Xeon)."]}}